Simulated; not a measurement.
{"formula": "Ba5Sb4", "space_group": "Cmce", "property": "Raman spectrum", "method": {"name": "harmonic modes at Γ, from force constants by displacements in r²SCAN+rVV10, and Born charges and Raman tensors by perturbation theory in r²SCAN, with Placzek's formula for a powder's areas at 532 nm and 300 K, off resonance", "program": "The DFT code, with our own scripts for the modes, their symmetries and their areas", "known_error": "In our tests on 40 insulators, half of 110 measured Raman lines were met within 1.4%, and nine in ten within 7%; the line of largest area was the one that is measured strongest in 8 of 10 crystals (whose spectra we took from memory), and no efficiency was set against a measured one."}, "notes": ["Strongest means of largest area. Widths aren't calculated, and a narrow line may stand taller.", "Only a few kinds of bond are examined in naming a mode's motion, so it may also stretch others.", "The values leave out spin–orbit coupling."], "caution": "Some of these results are doubtful; see the notes after them.", "values": {"lines_allowed_by_symmetry": 24, "strongest_line_cm-1": 158, "strongest_line_percent_of_area": 25, "strongest_line_efficiency_1e-9_per_cm_per_sr": 18000, "total_efficiency_1e-9_per_cm_per_sr": 71000, "lines": [{"frequency_cm-1": 39, "symmetry": "B1g", "area_percent_of_strongest": null, "kinetic_energy_and_motion": "Ba 74%, Sb 26%"}, {"frequency_cm-1": 56, "symmetry": "B2g", "area_percent_of_strongest": 3, "kinetic_energy_and_motion": "Ba 85%"}, {"frequency_cm-1": 60, "symmetry": "Ag", "area_percent_of_strongest": 38, "kinetic_energy_and_motion": "Ba 81%, Sb 19%"}, {"frequency_cm-1": 60, "symmetry": "B3g", "area_percent_of_strongest": 2, "kinetic_energy_and_motion": "Ba 72%, Sb 28%"}, {"frequency_cm-1": 62, "symmetry": "B1g", "area_percent_of_strongest": 2, "kinetic_energy_and_motion": "Ba 65%, Sb 35%"}, {"frequency_cm-1": 63, "symmetry": "B2g", "area_percent_of_strongest": 6, "kinetic_energy_and_motion": "Ba 57%, Sb 43%"}, {"frequency_cm-1": 69, "symmetry": "B1g", "area_percent_of_strongest": 8, "kinetic_energy_and_motion": "Ba 76%, Sb 24%"}, {"frequency_cm-1": 72, "symmetry": "B2g", "area_percent_of_strongest": 19, "kinetic_energy_and_motion": "Sb 84%, Ba 16%; turns Sb₂ groups"}, {"frequency_cm-1": 73, "symmetry": "B1g", "area_percent_of_strongest": 38, "kinetic_energy_and_motion": "Sb 83%, Ba 17%; turns Sb₂ groups"}, {"frequency_cm-1": 75, "symmetry": "B3g", "area_percent_of_strongest": "<1", "kinetic_energy_and_motion": "Sb 93%; turns Sb₂ groups"}, {"frequency_cm-1": 79, "symmetry": "Ag", "area_percent_of_strongest": 3, "kinetic_energy_and_motion": "Ba 79%, Sb 21%"}, {"frequency_cm-1": 84, "symmetry": "Ag", "area_percent_of_strongest": 13, "kinetic_energy_and_motion": "Sb 80%, Ba 20%; turns Sb₂ groups"}, {"frequency_cm-1": 84, "symmetry": "B2g", "area_percent_of_strongest": 13, "kinetic_energy_and_motion": "Ba 76%, Sb 24%"}, {"frequency_cm-1": 87, "symmetry": "B3g", "area_percent_of_strongest": 2, "kinetic_energy_and_motion": "Ba 95%"}, {"frequency_cm-1": 94, "symmetry": "B1g", "area_percent_of_strongest": "<1", "kinetic_energy_and_motion": "Sb 71%, Ba 29%"}, {"frequency_cm-1": 101, "symmetry": "Ag", "area_percent_of_strongest": 68, "kinetic_energy_and_motion": "Ba 87%"}, {"frequency_cm-1": 102, "symmetry": "B3g", "area_percent_of_strongest": 4, "kinetic_energy_and_motion": "Ba 60%, Sb 40%"}, {"frequency_cm-1": 103, "symmetry": "Ag", "area_percent_of_strongest": 32, "kinetic_energy_and_motion": "Sb 68%, Ba 32%"}, {"frequency_cm-1": 105, "symmetry": "B3g", "area_percent_of_strongest": 4, "kinetic_energy_and_motion": "Ba 66%, Sb 34%"}, {"frequency_cm-1": 108, "symmetry": "B2g", "area_percent_of_strongest": "<1", "kinetic_energy_and_motion": "Sb 62%, Ba 38%"}, {"frequency_cm-1": 114, "symmetry": "B1g", "area_percent_of_strongest": "<1", "kinetic_energy_and_motion": "Sb 61%, Ba 39%"}, {"frequency_cm-1": 115, "symmetry": "B2g", "area_percent_of_strongest": "<1", "kinetic_energy_and_motion": "Sb 73%, Ba 27%"}, {"frequency_cm-1": 158, "symmetry": "Ag", "area_percent_of_strongest": 100, "kinetic_energy_and_motion": "Sb 99%; stretches Sb–Sb"}, {"frequency_cm-1": 159, "symmetry": "B3g", "area_percent_of_strongest": 37, "kinetic_energy_and_motion": "Sb 100%; stretches Sb–Sb"}], "optical_modes_by_where_symmetry_allows_them": {"Raman": "6Ag + 6B1g + 6B2g + 6B3g", "infrared": "8B1u + 8B2u + 5B3u", "neither Raman nor infrared": "6Au"}, "mean_electronic_permittivity": 9.68}, "structure": {"cell": {"a": 17.788, "b": 9.055, "c": 9.102}, "sites": [["Ba", "4a", 0, 0, 0], ["Ba", "16g", 0.1462, 0.1697, 0.3342], ["Sb", "8d", 0.1987, 0, 0], ["Sb", "8f", 0, 0.1129, 0.6127]], "relaxed_in": "r²SCAN+rVV10", "starting_structure": "a measured one from the Crystallography Open Database"}, "ground_state": {"method": "r²SCAN+rVV10", "program": "dft", "energy_above_hull_meV_per_atom": 0, "magnetic_order": "none"}, "notes_on_the_results": {"notes": ["Its lines under 50 cm⁻¹ aren't counted among the strongest, in the shares or in the efficiencies. They lie close to the laser's own line, and their areas go nearly as the inverse square of an unsure frequency. As calculated, and in percent of the strongest line above 50 cm⁻¹, the area is 5 at 39 cm⁻¹.", "The line at 101 cm⁻¹ is 68% as strong as the strongest, so the calculation's error could make them change places.", "A spectrum might not resolve the strongest and the line at 158.7 cm⁻¹. As one line, they would have an efficiency of 24557 × 10⁻⁹ per cm and steradian, but only vibrations that symmetry makes equal count as one line here.", "In the vibration at 158 cm⁻¹, with the largest move of an atom taken as 0.1 Å, the first-order changes of length include +0.20 Å for Sb–Sb (2.90 Å long) and −0.07 to +0.05 Å for Ba–Sb (3.48 to 3.83 Å long, and changing most at 3.83).", "For the three strongest lines above 50 cm⁻¹, the sites with at least 15% of the kinetic energy are: Sb2 (99%) in the Ag line at 158 cm⁻¹; Ba2 (87%) in the Ag line at 101 cm⁻¹; Sb2 (82%) and Ba2 (17%) in the B1g line at 73 cm⁻¹. An element's sites are numbered in the structure's order.", "With a least direct gap of only 0.81 eV in r²SCAN+rVV10, the Raman strengths are rough, and in our test a gap of 1.2 eV gave ZnO the wrong strongest line. They grow fast as a gap narrows, so any error in the gap shows in them, and a laser of 2.33 eV that is near the real gap, or above it, gives other strengths, by resonance.", "In its harmonic spectrum, by frozen waves, a mode at Γ or on the zone's boundary is too soft, beside the calculation's noise, to be sure of its frequency or that it's real.", "The remaining notes are on the crystal's structure and ground state.", "In r²SCAN+rVV10, a gap as narrow as this crystal's is often half the real one, or less."]}, "run_times": {"this_property": ["r²SCAN+rVV10 finite-difference Γ-point phonons with their ground state (18 atoms, 36 k-points): 3.1 min on 16 vCPUs (AMD EPYC).", "r²SCAN DFPT permittivity and Born charges with their ground state (18 atoms, 36 k-points, further k-points of its own for the field's response): 14 min on 4 vCPUs (Intel Xeon).", "r²SCAN DFPT Raman tensors and χ⁽²⁾ with their ground state (18 atoms, 3×3×3 k-mesh, 5×5×5 k-mesh for the density and further k-points of its own for the field's response): 18 min on 16 vCPUs (Intel Xeon).", "Together these used 6.6 vCPU-hours."]}}